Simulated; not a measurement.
{"formula": "Ba2ZnPtO6", "space_group": "Fm-3m", "property": "magnetocrystalline anisotropy and orbital moments", "method": {"name": "r²SCAN with spin–orbit coupling, by second variation with a local stand-in for r²SCAN's exchange–correlation kernel in the spins' response", "program": "dft", "known_error": "On 20 ferromagnetic metals in our tests, given their measured structures and orders, it had the measured easy direction for 15 and the anisotropy constant within a factor of two for 10, but another order can reverse its sign."}, "notes": ["These values belong to the calculated collinear order, which may well not be the real one, and another order would have others.", "The finest k-mesh has 343 points, with 82 empty bands and a smearing of 0.1 eV.", "By its cubic symmetry the crystal has no anisotropy of second order.", "The remaining notes are on the crystal's structure and ground state.", "Without a U, r²SCAN can turn an insulating oxide or halide with moments into a metal.", "The magnetic orders were compared without spin–orbit coupling, which is strong on Pt, and can change which is lowest.", "r²SCAN can give a metal moments that are too large, or that the real one lacks, and can choose the wrong order."], "caution": "The crystal's structure or ground state is in some doubt; see the notes after the results.", "structure": {"cell": {"a": 8.1}, "sites": [["Ba", "8c", 0.25, 0.25, 0.25], ["Zn", "4a", 0, 0, 0], ["Pt", "4b", 0.5, 0.5, 0.5], ["O", "24e", 0.2575, 0, 0]], "relaxed_in": "r²SCAN", "starting_structure": "a calculated one from the Alexandria database"}, "values": {"anisotropy_constant_MJ_per_m3": null}, "ground_state": {"method": "r²SCAN", "program": "dft", "energy_above_hull_meV_per_atom": 27, "magnetic_order": "ferromagnetic"}, "notes_on_the_results": {"notes": ["None of the figures below is given as a value, since it is an oxide or a halide that comes out as a metal, which is often false and then spoils the anisotropy.", "Spin–orbit coupling is added to the collinear state by second variation. In r²SCAN the spin moments within atomic spheres are Pt 0.57, O 0.19 μB. The net spin moment gives μ₀M = 0.18 T.", "Orbital moments within atomic spheres, in second variation, with the spins along a, and positive where parallel to the atom's spin: Ba −0.004; Pt 0.162; O 0.025 μB.", "The remaining notes are on the crystal's structure and ground state.", "By the formula's charges, its Pt has four 5d electrons, and in an octahedron spin–orbit coupling usually leaves such an ion with no moment (J = 0). So the real crystal may well have no moments on Pt, and no order of them. In our tests K₂OsBr₆ and Ba₂YIrO₆ kept their moments even with the coupling, though both are really non-magnetic (Warzanowski et al., doi:10.1103/PhysRevB.108.125120, 2023; and Hammerath et al., arXiv:1707.06027, 2017)."]}, "run_times": {"this_property": ["r²SCAN single point with force-theorem magnetic anisotropy (10 atoms, 7×7×7 k-mesh, spin-polarised): 30 s on 4 vCPUs (Intel Xeon)."]}}